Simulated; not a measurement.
{"material": "bilayer IrTe₂", "family": "van der Waals bilayers", "design": {"layer": "IrTe2"}, "joint": "bilayer IrTe₂", "method": "Two layers in vacuum, at 0 K, with their atoms and lattice relaxed in r²SCAN+rVV10 (PAW, 500 eV, and 700 eV for the lattice). They are also pressed up to 1.2 Å closer and relaxed again, and the lower minimum is kept. Stiffnesses are those between the layers' centres of mass, with each plane of atoms free to move as a whole, and that for shear is the mean of two directions. The parted layers keep the joint's lattice. Where a crystal has two unlike gaps that alternate, only one is calculated. Band gaps are found on a k-mesh, where any spin–orbit shift is r²SCAN's, and any shift to HSE06 is interpolated from a mesh that may be coarser. Energies and forces have no spin–orbit coupling or dipole correction. No other stacking, magnetic order or charge-density wave is sought.", "check_against_measurements": {"summary": "Against the shear modes of few-layer graphene, hBN and 18 stacks of chalcogenides, measured by Raman scattering or pump and probe, the mean shear stiffness was 38% off in a change between two of them, and it met the check's bar only without Bi₂Te₃ (Zhao et al., 2014), which had been set aside beforehand. It was too low in every case, and by 26 to 62% in the tellurides, among them MnBi₂Te₄ (Bartram et al., 2022), the only magnet or ternary, and one crystal's softer direction was threefold off (Froehlicher et al., 2017). Against breathing modes the normal stiffness was too low in 17 of 20 crystals, and most of its error is from Bi₂Te₃ and MnBi₂Te₄, whose measurements others contradict. The gap was 0.15 Å wider on average than 26 bulk crystals' (Crystallography Open Database), or 0.08 Å without the four whose outermost atoms are pnictogens. The work of separation missed its bar, and at 0.19 J/m² off in a change did no better than predicting none.", "properties": {"shear stiffness": {"bar": "met", "least_change_taken_as_resolved": "40%"}, "normal stiffness": {"bar": "missed, with an error in a change of 76% on all 20 crystals, against a bar of 28%, and 104% for predicting no change", "least_change_taken_as_resolved": "80%"}, "gap between the layers": {"bar": "missed, with an error in a change of 0.33 Å, against a bar of 0.15, and 0.64 for predicting no change", "least_change_taken_as_resolved": "0.35 Å"}}, "failed": {"work of separation": "an error in a change of 0.19 J/m², against a bar of 0.10 and 0.19 for predicting no change"}}, "start": "The layers began as they lie in a crystal whose cell was measured (the Crystallography Open Database's entry 9009106; Wyckoff, Crystal Structures, volume 1, 1963). Their gap began at 2.70 Å. Once relaxed, they were pressed 1.0 Å closer and relaxed again, which led to the same energy, within 0.002 J/m².", "spins": "The calculation has no spin polarisation.", "k_mesh": [16, 16], "values": {"normal_stiffness_GPa_per_nm": 117.4, "breathing_mode_per_cm": 34.1, "breathing_mode_share_of_rigid_motion": 0.99, "shear_stiffness_GPa_per_nm": 45.4, "shear_modes_per_cm": [21.3, 21.3], "gap_between_outermost_nuclei_angstrom": 2.677, "nearest_atoms": "Te–Te", "nearest_distance_angstrom": 3.5, "work_of_separation_J_per_m2": 0.817, "rigid_pull_angstrom_and_J_per_m2": [[-0.3515, 0.1206], [-0.1715, 0.0231], [0.0085, 0.0], [0.1885, 0.0196], [0.3685, 0.0651], [0.5485, 0.1262], [0.7285, 0.1956], [0.9085, 0.2678], [1.0885, 0.3384]], "one_layer_as_it_lies_in_the_joint": {"method": "r²SCAN+rVV10 without spin–orbit coupling", "band_gap_eV": 0}, "bilayer": {"method": "r²SCAN+rVV10 without spin–orbit coupling", "band_gap_eV": 0}}, "structure_before_relaxing": {"lattice_angstrom": [[3.93, 0.0, 0.0], [-1.965, 3.4035, 0.0], [0.0, 0.0, 22.68]], "symbols": ["Ir", "Te", "Te", "Ir", "Te", "Te"], "positions_angstrom": [[0.0, 0.0, 8.644], [1.965, 1.134, 7.295], [0.0, 2.269, 9.992], [0.0, 0.0, 14.036], [1.965, 1.134, 12.688], [0.0, 2.269, 15.385]], "layer": [0, 0, 0, 1, 1, 1]}, "structure": {"lattice_angstrom": [[3.8944, 0.0, 0.0], [-1.9472, 3.3726, 0.0], [0.0, 0.0, 22.68]], "symbols": ["Ir", "Te", "Te", "Ir", "Te", "Te"], "positions_angstrom": [[0.0, 0.0, 8.61], [1.947, 1.124, 7.176], [0.0, 2.248, 9.997], [0.0, 0.0, 14.061], [1.947, 1.124, 12.674], [0.0, 2.248, 15.495]], "layer": [0, 0, 0, 1, 1, 1]}, "run_times": ["r²SCAN+rVV10 relaxation of the lattice in the DFT code, 2 runs (6 atoms): 106 to 154 s each on 4 vCPUs (Intel Xeon).", "r²SCAN+rVV10 relaxation, 3 runs (3 to 6 atoms): 12 to 82 s each on 4 vCPUs (Intel Xeon).", "r²SCAN+rVV10 single points, 6 runs (6 atoms): 89 to 502 s each on 4 vCPUs (Intel Xeon).", "r²SCAN+rVV10 band edges, 2 runs (3 to 6 atoms): 7 to 10 s each on 16 vCPUs (Intel Xeon)."]}